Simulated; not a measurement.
{"formula": "MnFeRu4Ga2", "space_group": "P4/mmm", "property": "altermagnetism and spin splitting", "method": {"name": "r²SCAN", "program": "dft", "known_error": "Its classing of a given order agreed with a second analysis for all 137 antiferromagnets in our tests, so it is as sure as the calculated order and structure."}, "notes": ["The remaining notes are on the crystal's structure and ground state.", "r²SCAN puts the magnetic metals Cr, Fe and Co too low in energy beside many of their compounds, so one that has been made can seem unstable, most of all where that element is among its competing phases.", "r²SCAN can give a metal moments that are too large, or that the real one lacks, and can choose the wrong order."], "structure": {"cell": {"a": 4.213, "c": 5.953}, "sites": [["Mn", "1a", 0, 0, 0], ["Fe", "1d", 0.5, 0.5, 0.5], ["Ru", "4i", 0, 0.5, 0.2503], ["Ga", "1b", 0, 0, 0.5], ["Ga", "1c", 0.5, 0.5, 0]], "relaxed_in": "r²SCAN", "starting_structure": "a calculated one from the Open Quantum Materials Database"}, "values": {"is_altermagnet": false, "largest_spin_moment_within_a_sphere_μB": 3.08}, "ground_state": {"method": "r²SCAN", "program": "dft", "energy_above_hull_meV_per_atom": 1, "magnetic_order": "antiferromagnetic"}, "notes_on_the_results": {"notes": ["In the calculated order, spins are opposed in half of the Fe–Mn pairs at 4.21 Å and in half of the Fe–Fe pairs at 4.21 Å. The real crystal's pattern can be another.", "It isn't an altermagnet, since a translation takes one spin's atoms to the other's, which makes the two spins' bands the same at every k-point. None of the orders that were searched is one."]}}